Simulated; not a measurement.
{"formula": "MgZn2(AsO4)2", "space_group": "P2_1/c", "property": "point defect", "of": {"defect": "Al on Zn's site"}, "method": {"name": "DD-RSH-CAM supercell at one k-point, with the atoms held where r²SCAN left them after a search in PBEsol, and corrected for its size", "program": "VASP 6.6.1, with our DFT code for the band gap and the permittivities, and pydefect 0.10.1 for the correction", "known_error": "Seventeen donors' levels were 0.19 eV from measured ones on average, but the six deeper than 0.1 eV were 0.4 off and the worst 1.7."}, "notes": ["Charges from +1 to −1 were calculated, in a supercell of 78 atoms whose images lie 9.9 Å apart. There, at one mean-value k-point, away from Γ, VASP relaxed eleven defect structures with PBEsol, and then, with r²SCAN, the best at each charge that the defect held. A relaxation stops, often at its first step in the second functional, once it is predicted to gain under 4 meV more in the first or 8 meV in the second, and that gain is counted. One that runs out of steps may have up to 50 meV left. The size correction (after Kumagai and Oba) uses a static permittivity of 6.4 to 8.3 by axis.", "VASP then ran DD-RSH-CAM on four of the defect's structures and on the perfect cell, with the atoms held. Those are the states that were stable in r²SCAN or might become so, and the hybrid hasn't tested any other charge. The valence-band top is the perfect cell's highest level, moved by r²SCAN's step from its k-point to the true top, and the gap of 7.4 eV is DD-RSH-CAM's by our DFT code. DD-RSH-CAM's share of exact exchange falls from 100% at short range to 34% at long range, which is the inverse of the crystal's electronic permittivity, and is half way between at 0.4 Å.", "Only the nearest neighbours are listed, so longer bonds may be left out.", "In our tests on nine oxides of Zn, Cd or main-group metals, DD-RSH-CAM's gap was always wider than the measured one, by 0.7 eV on average. So this gap may be too wide, and levels may lie nearer one edge or both than is given.", "The remaining notes are on the crystal's structure and ground state.", "The gap in r²SCAN is typically 20 to 30% too narrow, by our tests."], "caution": "Some of these results are doubtful; see the notes after them.", "structure": {"cell": {"a": 5.296, "b": 8.401, "c": 8.871, "beta": 119.76}, "sites": [["Mg", "2a", 0, 0, 0], ["Zn", "4e", 0.0175, 0.1388, 0.6127], ["As", "4e", 0.3536, 0.6939, 0.3062], ["O", "4e", 0.1762, 0.6278, 0.7436], ["O", "4e", 0.2132, 0.5668, 0.1357], ["O", "4e", 0.2753, 0.6365, 0.4595], ["O", "4e", 0.2847, 0.1982, 0.1155]], "relaxed_in": "r²SCAN", "starting_structure": "a calculated one from the Materials Project"}, "values": {"host_band_gap_eV": 7.4, "stable_charges": [1, -1], "transition_levels": [{"charges": "+1/-1", "above_valence_band_eV": 6.44, "below_conduction_band_eV": 0.96}]}, "ground_state": {"method": "r²SCAN", "program": "our DFT code", "energy_above_hull_meV_per_atom": 0, "magnetic_order": "none"}, "notes_on_the_results": {"notes": ["As the Fermi level rises through the gap, the defect's charge goes from +1 to −1. (+1/−1) lies 6.44 eV above the valence-band top and 0.96 eV below the conduction-band bottom. It takes more than one electron at once (negative U), and there the charge 0 lies 0.16 eV higher.", "Counting from the valence-band top, the study from r²SCAN's energies, in HSE06's gap of 4.9 eV, has (+1/0) at 3.77 eV; (0/−1) unsettled at 4.86 eV. That puts (+1/0) 1.12 eV below HSE06's conduction-band bottom. That study's energy at a charge of 0 isn't plain r²SCAN's, whose self-interaction tends to spread a carrier. The trapped electron's energy is taken from its orbital, as calculated in the same structure without that carrier. Not all of that study's levels are settled.", "At a charge of +1, it has 5 O at 1.82 to 1.97 Å, where Zn had 5 O at 1.96 to 2.32 Å. At a charge of −1, it has 5 O at 1.70 to 1.95 Å, where Zn had 5 O at 1.96 to 2.32 Å, and one O atom has moved 0.9 Å off its site.", "At a charge of −1, DD-RSH-CAM leaves a force of 1.4 eV/Å, net of any in the perfect cell, on an atom, so that state might gain up to some tenths of an eV by relaxing. With self-interaction taken out, the study in r²SCAN traps an electron 1.12 eV from the conduction-band bottom, at a charge of 0. Methods can differ by half an eV or more on such a carrier, even on one structure."]}, "run_times": {"this_property": ["Our DFT code, r²SCAN DFPT permittivity and Born charges with their ground state (26 atoms, 36 k-points, further k-points of its own for the field's response): 51 s on 4 vCPUs (AMD EPYC).", "Our DFT code, RPA@r²SCAN dielectric matrix at one q-point with its ground state (26 atoms, 2 k-points, 1,429 empty bands, 150 eV screening cutoff): 22 s on 16 vCPUs (AMD EPYC).", "Our DFT code, DD-RSH-CAM single point (26 atoms, 20 k-points): 50 s on 16 vCPUs (AMD EPYC).", "Our DFT code, DD-RSH-CAM's screened stand-in single point with band energies (26 atoms, 20 k-points, bands at 4 k-points): 99 s on 16 vCPUs (AMD EPYC).", "Our DFT code, r²SCAN single point (26 atoms, 36 k-points): 28 s on 4 vCPUs (Intel Xeon).", "Our DFT code, HSE06 single point with band energies (26 atoms, 20 k-points, bands at 4 k-points): 2.4 min on 16 vCPUs (Intel Xeon).", "Our DFT code, r²SCAN single point with band energies (26 atoms, 60 k-points, bands at 4 k-points): 6 s on 16 vCPUs (AMD EPYC).", "Our DFT code, r²SCAN DFPT Γ-point phonons, permittivity and Born charges with their ground state (26 atoms, 36 k-points, further k-points of its own for the field's response): 1.9 min on 16 vCPUs (Intel Xeon).", "pydefect, finite-size charge corrections, 17 runs: 2 to 3 s each on 4 vCPUs (AMD EPYC), summing to 44 s.", "Its runs, timed or not, include those on the perfect crystal, and the semilocal search for the defect's structures."]}}